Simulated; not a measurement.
{"property": "formation energy of a vacancy, by several methods", "host": "Al2O3", "host_structure": "θ-phase", "defect": "neutral vacancy of O, on that one of its 3 unlike sites whose bonds in r²SCAN's perfect crystal are about Al 1.75, Al 1.75, Al 1.87 Å", "charge": 0, "unpaired_electrons": 0, "definition": "The energy to take one atom of O out of the crystal and into half a free O₂ molecule in its triplet, which each method calculates in a box of 11 Å at Γ, with no empirical correction. The vacancy was relaxed from one slightly shaken start, and no other form or spin was sought. The neutral state needn't be the stable one.", "in_every_method": "The structures are r²SCAN's, in fixed supercells on the host's r²SCAN lattice, and the other methods' values are at those. A method shares the doubts of those that it builds on. There is no zero-point, thermal or spin–orbit term, and the two functionals have no added dispersion term. The values are for supercells with no spin polarisation, and a state with opposite moments on two parts of the defect can be lower.", "check_against_measurements": "The measured energies are few and unsure, and were converted to these references. Those of O vacancies are in MgO, SrO, BaO, Cu₂O and ThO₂, where ThO₂'s is of an ionised vacancy, and the methods agree far better with each other than with MgO's, BaO's and ThO₂'s. Those of F centres are in CsCl, CsBr and CsI.", "methods": [{"method": "r²SCAN", "program": "dft", "how": "Plane-wave PAW DFT at 520 eV, in 240 sites. The structures were relaxed with Γ alone, and the value is from single points with one mean-value k-point.", "known_error": "It missed 5 measured O vacancies by 0.98 eV on average (at worst 1.89 too low), and 3 F centres by 0.27.", "formation_energy_eV": 6.78}, {"method": "HSE06", "program": "dft", "how": "r²SCAN's value, plus the change from r²SCAN to HSE06 in self-consistent single points, in 100 sites at 520 eV with 2×2×2 k-points.", "known_error": "It missed 5 measured O vacancies by 1.25 eV on average (at worst 2.31 too low), and 3 F centres by 0.53.", "formation_energy_eV": 6.44}, {"method": "RPA+ on r²SCAN's orbitals", "program": "dft", "how": "r²SCAN's value, plus the change from r²SCAN to exact exchange with random-phase correlation and a local short-range correction, evaluated once on r²SCAN's orbitals. That is for the whole cell of 100 sites at 500 eV, without the cores' correlation, at the one k-point (½, ½, 0).", "known_error": "It missed 5 measured O vacancies by 0.90 eV on average (at worst 1.82 too low), and 3 F centres by 0.13.", "formation_energy_eV": 6.75, "each_run_with_its_scf": ["8.7 minutes on 32 vCPUs, with 18 GiB", "9.3 minutes on 32 vCPUs, with 17 GiB", "0.5 minutes on 32 vCPUs, with 3 GiB"]}, {"method": "RPA+ on HSE06's orbitals", "program": "dft", "how": "HSE06's value, plus the change from HSE06 to exact exchange with random-phase correlation and a local short-range correction, evaluated once on HSE06's orbitals. That is for the whole cell of 100 sites at 500 eV, without the cores' correlation, at the one k-point (½, ½, 0).", "known_error": "It missed 5 measured O vacancies by 0.86 eV on average (at worst 1.76 too low), and 3 F centres by 0.12.", "formation_energy_eV": 6.8, "each_run_with_its_scf": ["11.4 minutes on 32 vCPUs, with 27 GiB", "13.5 minutes on 32 vCPUs, with 27 GiB", "1.1 minutes on 32 vCPUs, with 3 GiB"]}, {"method": "CCSD(T) embedded in RPA+", "program": "dft", "how": "The value in RPA+ on HSE06's orbitals, plus the change when coupled cluster with singles, doubles and perturbative triples replaces it for 32 electrons on and around 4 O and 3 Al in the perfect crystal, and for the same region with its defect, in the same cell and at the same k-point. It keeps about 8 to 11 virtual natural orbitals for each occupied one, with an MP2 correction for more. The rest of the crystal stays in RPA+. The molecule is wholly in CCSD(T).", "known_error": "It missed 5 measured O vacancies by 0.84 eV on average (at worst 1.71 too low), and 3 F centres by 0.05. More virtual orbitals raised MgO's by 0.03 eV, but a Schottky pair's in NaCl by 0.27. No larger region was tried, and it could move a value by tenths of an eV.", "formation_energy_eV": 7.01, "each_run_with_its_scf_and_rpa": ["21.1 minutes on 32 vCPUs, with 27 GiB", "22.9 minutes on 32 vCPUs, with 27 GiB", "1.1 minutes on 32 vCPUs, with 3 GiB", "3.3 minutes on 32 vCPUs, with 8 GiB"]}], "warnings_in_those_runs": {"correlation_precision": "With these settings, the correlated method runs partly below double precision."}, "structures": {"about": "r²SCAN's places in the smaller cell, in Å, of the atoms near the change, in the perfect crystal and then with each defect. A star marks CCSD(T)'s region.", "unit_cell_ang": [[0.0, 2.909, 0.0], [-1.365, 0.0, 5.451], [5.903, -1.455, 0.0]], "supercell_ang": [[4.539, -7.273, 5.452], [-4.539, -7.273, -5.452], [2.729, 0.0, -10.903]], "atoms": ["O* 0.00 0.00 0.00 → absent", "Al* -0.94 1.45 -0.29 → -0.88 1.31 -0.28", "Al* -0.94 -1.45 -0.29 → -0.88 -1.32 -0.28", "Al* 1.84 0.00 0.33 → 1.91 0.00 0.35", "O* -0.55 0.00 2.65 → -0.54 0.00 2.60", "O* 2.16 1.45 -0.81 → 2.12 1.43 -0.81", "O* 2.16 -1.45 -0.81 → 2.12 -1.43 -0.81", "O 1.68 1.45 1.69 → 1.68 1.43 1.68", "O 1.68 -1.45 1.69 → 1.68 -1.44 1.68", "O -1.34 1.45 -2.00 → -1.33 1.45 -2.00", "O -1.34 -1.45 -2.00 → -1.33 -1.45 -2.00", "O -2.23 1.45 0.96 → -2.22 1.45 0.96", "O -2.23 -1.45 0.96 → -2.22 -1.46 0.96", "O 0.00 2.91 0.00 → -0.01 2.85 0.00", "O 0.00 -2.91 0.00 → -0.01 -2.86 0.00", "O 0.82 0.00 -2.80 → 0.81 0.00 -2.82", "Al -1.02 0.00 -3.13 → -1.03 0.00 -3.14", "Al 0.39 1.45 2.94 → 0.39 1.45 2.93", "Al 0.39 -1.45 2.94 → 0.39 -1.46 2.93"]}, "run_times": ["r²SCAN relaxation of the crystal, in the DFT code (10 atoms): 22 s on 16 vCPUs (AMD EPYC).", "r²SCAN relaxation, in the DFT code, 3 runs (2 to 239 atoms): 8 to 26 s each on 16 vCPUs (AMD EPYC).", "r²SCAN single point, in the DFT code, 5 runs (2 to 240 atoms): 11 to 27 s each on 16 vCPUs (AMD EPYC).", "HSE06 single point, in the DFT code, 3 runs (2 to 100 atoms): 15 to 66 s each on 16 vCPUs (AMD EPYC).", "RPA+ single point on r²SCAN's orbitals, in the DFT code, 2 runs (99 to 100 atoms): 525 to 558 s each on 32 vCPUs (AMD EPYC).", "RPA+ single point, in the DFT code, 2 runs (2 atoms): 34 to 67 s each on 32 vCPUs (Intel Xeon).", "RPA+ single point on HSE06's orbitals, in the DFT code, 2 runs (99 to 100 atoms): 684 to 811 s each on 32 vCPUs (AMD EPYC).", "CCSD(T) within RPA+ single point on HSE06's orbitals, in the DFT code, 2 runs (99 to 100 atoms): 1,271 to 1,375 s each on 32 vCPUs (AMD EPYC).", "CCSD(T) within RPA+ single point, in the DFT code (2 atoms): 201 s on 32 vCPUs (Intel Xeon)."]}